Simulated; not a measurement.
{"fragment": "AlH3(N(CH3)3)", "formula": "AlC3H12N", "face": "θ-CuAl₂(001)", "about": "Part of a network of reactions for the thermal atomic layer deposition of CuAl2 on itself. The slab was cut from the crystal at rev-vdW-DF2's lattice (a = 6.044, c = 4.870 Å), and is 7.1 Å thick, with its lowest 55% of atoms held and Al outermost. In rev-vdW-DF2 it had the lowest surface energy of 29 endings of 9 low-index faces that aren't polar, each in its smallest cell, at chemical potentials midway between those of the film's equilibria with its two neighbouring solids. In rev-vdW-DF2's tests of this slab with Cl, CO and an adatom, a finer k-mesh than the energies' moved an energy of adsorption by up to 0.07 eV (5.8%), a wider cell (where the site was the same) by 0.02 eV (1.8%), and more held layers by 0.10 eV (8.0%), where the percentages are of those energies' mean size. The film is taken to be this form of the crystal, though it may grow in another, or be amorphous.", "method": "Plane-wave PAW DFT. rev-vdW-DF2 made the structures and vibrations, from starts that learned potentials proposed, and r²SCAN+rVV10, optB88-vdW and RPBE are single points on those structures. optB88-vdW is close kin to rev-vdW-DF2, so their agreement shows little, and RPBE has no dispersion, so it binds large fragments too weakly. A star marks what is adsorbed. Each fragment is alone in its cell on a clean face, where a film that grows is crowded and rough. Energies are electronic, with no zero-point energy unless they say so. The slab is Al64Cu24, with its lowest 48 atoms held, in a cell of 1.46 nm² by 25 Å, with a dipole correction. Its k-mesh is 3×3 for structures and 3×3 for energies, which are extrapolated from a Gaussian smearing of 0.2 eV. Each energy had a search for lower electronic states. rev-vdW-DF2's also tested for a magnet, and the other methods have spin only where it found one. Free molecules and solids were relaxed in rev-vdW-DF2 too, in cells and meshes of their own, and each method has one cutoff for them and the slab. Atoms count as bonded within 1.22 times the sum of their covalent radii plus 0.1 Å, and hollows of different stacking aren't told apart. Wavenumbers are with the slab held still, so by the reduced mass the stretch of a bond to one of its atoms is too low, by up to about half where that atom is much the lighter.", "search": "The learned potential PET-MAD relaxed 112 starts, which were made by bringing the free molecule down onto the face, and as that could put its centre on the slab, 72 more that were docked. It then tried 96 changes to the lowest. Another learned potential relaxed 144 more starts. DFT relaxed 4 of the proposed structures.", "known_errors": ["Against 9 binding energies of H, O and small molecules on Ru, Rh and Ir, derived from measurements, the mean absolute error was 0.33 eV (29% of the mean size) in rev-vdW-DF2, 0.49 (43%) in r²SCAN+rVV10, 0.33 (29%) in optB88-vdW and 0.29 (25%) in RPBE. In rev-vdW-DF2, all of them were too strong. RPBE's error is mostly that of NH₃ and two alkanes, which it binds too weakly or not at all. In rev-vdW-DF2, 7 differences between them of over 0.2 eV (0.61 on average) were 25% off, and 100% had the right sign. So rev-vdW-DF2 missed our pass mark (0.2 eV and 25%, with differences under 50% off and 85% right in sign). Trends between faces are barely tested. No measured case had a halogen, a precursor or a large ligand, or was on Mo or a compound.", "In all 26 whole reactions that were checked against tabulated enthalpies (of metal halides, carbonyls and RuO₄), all four methods put the way from the gaseous precursor to the film too far uphill, by a mean 1.6 to 1.9 eV a molecule (47% to 57% of the mean size). Their spread doesn't show this error, and how it's shared among the steps is unknown.", "A random 75 early fragments were searched again, about three times as hard and from another seed. In rev-vdW-DF2 that found a state over 0.1 eV lower (3% of a mean formation energy) in 6 of them, by at most 0.8 eV. The larger ones among them had had about 50 to 65 starts on PET-MAD, where later ones have 112."], "adsorption_energy_eV": {"reaction": "AlH3(N(CH3)3)(g) → AlH3(N(CH3)3)*", "rev-vdW-DF2": -1.75, "r²SCAN+rVV10": -2.0, "optB88-vdW": -1.72, "RPBE": -1.04, "range": "0.96 eV, 59% of their mean size (0.28 eV without RPBE)", "signs": "agree"}, "formation_energy_eV": {"reaction": "Al(solid) + 3 CH4(g) + NH3(g) → AlH3(N(CH3)3)* + 1.5 H2(g)", "rev-vdW-DF2": 0.86, "r²SCAN+rVV10": 0.93, "optB88-vdW": 0.66, "RPBE": 2.33, "range": "1.67 eV, 140% of their mean size (0.27 eV without RPBE)", "signs": "agree"}, "desorption": {"about": "Whole, by detailed balance with an ideal gas, assuming that every collision sticks with no barrier, on 15 sites a nm². It may react sooner. The adsorbate's atoms vibrate harmonically on a rigid slab, with imaginary modes and those under 50 cm⁻¹ raised to that, which understates the entropy of what is loosely bound.", "°C": [200, 300, 400], "rev-vdW-DF2_zero_point_change_on_adsorbing_eV": 0.05, "free_energy_of_adsorption_at_10_Pa_eV": {"rev-vdW-DF2": [-0.38, -0.1, 0.17], "r²SCAN+rVV10": [-0.63, -0.35, -0.08], "optB88-vdW": [-0.35, -0.08, 0.2], "RPBE": [0.33, 0.6, 0.88]}, "log10_rate_constant_per_s": {"rev-vdW-DF2": [-0.1, 3.0, 5.1], "r²SCAN+rVV10": [-2.8, 0.8, 3.3], "optB88-vdW": [0.2, 3.2, 5.3], "RPBE": [7.4, 9.2, 10.4], "range": [10.2, 8.4, 7.1], "range_without_RPBE": [3.0, 2.4, 2.0]}}, "in_rev-vdW-DF2": {"bonded": "Al to 4 Al and 1 Cu; H to 1 Al (×3)", "bonds_to_the_slab_Å": {"Al1–Cu(s)": [2.61], "Al1–Al(s)": [2.65, 2.77, 2.81, 2.82], "H15–Al(s)": [1.77], "H16–Al(s)": [1.74], "H17–Al(s)": [1.73]}, "own_bonds_Å": {"Al1–N6": 2.11, "C2–N6": 1.48, "N6–C7": 1.48, "N6–C11": 1.48, "Al1–H15": 1.78, "Al1–H16": 1.79, "Al1–H17": 1.82}, "bader_charge_e": -0.74, "bader_charges_e": {"Al1": 1.77, "C2": 0.29, "N6": -1.11, "C7": 0.28, "C11": 0.29}, "work_function_eV": {"clean": 4.06, "with_it": 2.98}, "d_band_centre_of_the_bonded_atoms_when_clean_eV": -3.8, "largest_move_of_a_slab_atom_Å": 0.35, "wavenumbers_cm-1": "35 57 58 117 168 179 238 254 276 291 298 318 414 415 480 527 621 716 796 981 985 1015 1034 1078 1079 1089 1135 1208 1210 1227 1230 1336 1385 1387 1398 1421 1428 1431 1433 1447 1452 1461 2923 2923 2928 3006 3008 3009 3041 3042 3044", "structure_Å": "Al1 0.00 0.00 1.64; C2 0.17 0.91 4.45; H3 -0.38 1.79 4.09; H4 1.24 1.06 4.27; H5 -0.01 0.78 5.53; N6 -0.30 -0.29 3.71; C7 -1.75 -0.50 3.97; H8 -1.92 -0.67 5.04; H9 -2.31 0.39 3.64; H10 -2.09 -1.37 3.39; C11 0.45 -1.49 4.16; H12 0.13 -2.35 3.57; H13 1.52 -1.33 4.01; H14 0.25 -1.67 5.23; H15 1.06 1.42 1.80; H16 1.51 -0.96 1.71; H17 -1.33 1.24 1.74; Cu(s) 0.05 0.13 -0.96; Al(s) 1.11 2.15 0.19; Al(s) 2.18 -0.91 0.10; Al(s) -2.03 1.17 0.16; Al(s) -1.15 -1.93 0.24"}, "run_times": ["a search for a fragment's poses with the learned potential PET-MAD (105 atoms): 1,548 s on 16 vCPUs (AMD EPYC).", "relaxations with a learned potential, and not DFT (105 atoms): 28 s on one shared H100.", "rev-vdW-DF2 relaxation of a slab, 5 runs (88 to 105 atoms): 45 to 596 s each on 16 vCPUs (AMD EPYC).", "rev-vdW-DF2 single point on a slab, with a search for lower electronic states, 3 runs (88 to 105 atoms): 29 to 306 s each on 16 vCPUs (AMD EPYC).", "r²SCAN+rVV10 single point on a slab, with a search for lower electronic states, 2 runs (88 to 105 atoms): 112 to 238 s each on 16 vCPUs (AMD EPYC).", "optB88-vdW single point on a slab, with a search for lower electronic states, 2 runs (88 to 105 atoms): 32 to 72 s each on 16 vCPUs (AMD EPYC).", "RPBE single point on a slab, with a search for lower electronic states, 2 runs (88 to 105 atoms): 34 to 61 s each on 16 vCPUs (AMD EPYC, Intel Xeon).", "rev-vdW-DF2 force constants of an adsorbate by finite differences in the DFT code, 3 runs (105 atoms): 806 to 1,373 s each on 16 vCPUs (AMD EPYC)."]}